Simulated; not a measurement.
{"formula": "Hf2CoZn", "space_group": "P4/mmm", "property": "electric field gradients and quadrupole couplings", "method": {"name": "r²SCAN", "program": "dft", "known_error": "In our tests on 74 crystals, none a known magnet or with a U, 83 quadrupole couplings lay typically 10% from the measured ones, but small ones can be far off, and in four salts with nearly degenerate d orbitals Fe's Mössbauer splittings were mostly 1.6 to 3 times too large."}, "notes": ["The gradients are for atoms at rest. Vzz is the tensor's principal value of largest size. A coupling is the size of eQVzz/h, for the isotope's tabulated quadrupole moment Q (Stone, IAEA, INDC(NDS)-0833, 2021).", "Spin–orbit coupling is left out, which can move the gradients at and beside Hf. In our tests it moved some heavy elements' by next to nothing, and Bi's in Bi₂Se₃ by over half.", "The gradients are those of the magnetic state, whose order, uneven filling of the orbitals or slight distortion can give a site a gradient or an asymmetry that the structure's symmetry forbids. Where it makes a site's atoms differ, the largest is given. An NQR line leaves out the hyperfine field of that order, which would split it.", "The remaining notes are on the crystal's structure and ground state.", "r²SCAN puts the magnetic metals Cr, Fe and Co too low in energy beside many of their compounds, so one that has been made can seem unstable, most of all where that element is among its competing phases.", "r²SCAN can give a metal moments that are too large, or that the real one lacks, and can choose the wrong order."], "caution": "Some of these results are doubtful; see the notes after them.", "values": {"sites": {"Hf": {"Vzz_1e21_V_per_m2": 2.38, "asymmetry": 0.0, "isotope": "177Hf", "quadrupole_coupling_size_MHz": 194, "highest_NQR_line_MHz": 41.6}, "Co": {"Vzz_1e21_V_per_m2": -0.7, "asymmetry": 0.0, "Vzz_axis": "along c", "isotope": "59Co", "quadrupole_coupling_size_MHz": 7.14, "highest_NQR_line_MHz": 1.53}, "Zn": {"Vzz_1e21_V_per_m2": 0.36, "asymmetry": 0.0, "isotope": "67Zn", "quadrupole_coupling_size_MHz": 1.07, "highest_NQR_line_MHz": 0.321}}}, "structure": {"cell": {"a": 3.21, "c": 6.54}, "sites": [["Hf", "2g", 0, 0, 0.2391], ["Co", "1c", 0.5, 0.5, 0], ["Zn", "1d", 0.5, 0.5, 0.5]], "relaxed_in": "r²SCAN", "starting_structure": "a calculated one from the Alexandria database"}, "ground_state": {"method": "r²SCAN", "program": "dft", "energy_above_hull_meV_per_atom": 29, "magnetic_order": "antiferromagnetic"}, "notes_on_the_results": {"notes": ["By Löwdin's projections, Co's d orbitals hold 7.74 electrons, and dxy + dx²−y² − (dxz + dyz)/2 − dz² is −0.02, with z along the axis of Vzz. These counts move charge from anions to cations, so they compare only between sites with like neighbours, and to about 0.03 electron. A positive imbalance makes Vzz more positive, but uneven p orbitals, which aren't counted, often outweigh it.", "At Hf and Zn, a coarser mesh of k-points may change the gradient by up to a quarter, or by 0.04 × 10²¹ V/m² where it is small."]}, "run_times": {"this_property": ["r²SCAN single point with electric field gradients, 2 runs (8 atoms, spin-polarised): 34 s (1,350 k-points) and 55 s (2,888 k-points) on 16 vCPUs (AMD EPYC).", "r²SCAN single point (8 atoms, 1,728 k-points, spin-polarised): 56 s on 16 vCPUs (AMD EPYC).", "Together these used 39 vCPU-minutes."]}}